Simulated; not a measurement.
{"formula": "C12H2F8N2", "space_group": "P2_1/c", "property": "orbital make-up of the electronic states", "method": {"name": "r²SCAN+rVV10, with Löwdin's projections of the states", "program": "our DFT code", "known_error": "In our tests on 61 crystals, our DFT code and VASP agreed within 0.05 eV on a centre and 1 point on a share nine times in ten, but another choice of orbitals often changes a share by 10 to 60% of itself, and typically moves a centre by 0.1 eV, or by 0.3 for an early metal's d and 0.7 for a metal's p."}, "notes": ["Our DFT code projects the states on free atoms' orbitals, made orthogonal by Löwdin's method, and our own script averages over energy, so counts and shares are approximate.", "A shell's centre is the mean energy of the middle 80% of its filled states, over all its element's atoms, and its marks are the means around their 10% and 90% points. Its count includes its share of the bonds, so a formally empty shell has one too.", "Energies are from the valence-band top, and states are counted down to −12 eV. A shell may have gaps between its marks, so its centre is a mean and needn't be a level. Weight in a distant band can pull a mark far out, and the centre too.", "The shares of the highest filled and the lowest empty state are means over any states that are degenerate with them. Those within 0.3 eV can differ, since a flatter band nearby can outweigh that state.", "The rest of the states lies in shells that aren't named, such as most elements' outer s, or in no orbital, as between the atoms."], "caution": "Some of these results are doubtful; see the notes after them.", "structure": {"cell": {"a": 6.059, "b": 9.566, "c": 10.425, "beta": 120.29}, "sites": [["C", "4e", 0.1001, 0.1656, 0.1892], ["C", "4e", 0.1148, 0.1947, 0.6612], ["C", "4e", 0.2215, 0.0645, 0.1526], ["C", "4e", 0.2576, 0.1586, 0.5967], ["C", "4e", 0.3589, 0.0991, 0.0813], ["C", "4e", 0.3789, 0.2422, 0.0573], ["H", "4e", 0.0199, 0.1158, 0.6901], ["N", "4e", 0.4591, 0.5141, 0.5436], ["F", "4e", 0.0304, 0.6264, 0.2443], ["F", "4e", 0.2015, 0.569, 0.6825], ["F", "4e", 0.2827, 0.024, 0.5719], ["F", "4e", 0.4815, 0.7128, 1]], "relaxed_in": "r²SCAN+rVV10", "starting_structure": "a measured one from the Crystallography Open Database"}, "values": {"filled_shells": {"C 2p": {"electrons_per_atom": 2.4, "centre_eV": -5.8, "lower_mark_eV": -10.2, "upper_mark_eV": -0.7}, "H 1s": {"electrons_per_atom": 0.6, "centre_eV": -6.38, "lower_mark_eV": -9.8, "upper_mark_eV": -4.1}, "N 2p": {"electrons_per_atom": 3.2, "centre_eV": -4.31, "lower_mark_eV": -8.7, "upper_mark_eV": 0.0}, "F 2p": {"electrons_per_atom": 5.2, "centre_eV": -6.28, "lower_mark_eV": -9.5, "upper_mark_eV": -3.5}}, "shares_within_0.3_eV_of_the_valence_band_top_percent": {"N 2p": 61, "C 2p": 15, "F 2p": 5, "the rest": 19}, "shares_within_0.3_eV_of_the_conduction_band_bottom_percent": {"C 2p": 47, "N 2p": 46, "F 2p": 4, "the rest": 3}, "shares_of_the_highest_filled_state_percent": {"N 2p": 59, "C 2p": 17, "F 2p": 5, "the rest": 19}, "shares_of_the_lowest_empty_state_percent": {"C 2p": 47, "N 2p": 46, "F 2p": 4, "the rest": 3}}, "ground_state": {"method": "r²SCAN+rVV10", "program": "our DFT code", "energy_above_hull_meV_per_atom": 382, "magnetic_order": "none"}, "notes_on_the_results": {"notes": ["What a shell has below the lowest energy that is counted, as in the 2s bands of N, O and F, is left out, so its count can be short. That limit may run through a band here, so the marks and centres of C 2p may depend on it.", "The remaining notes are on the crystal's structure and ground state.", "Its volume ends 5% smaller than in the measured structure from which it began. The calculation leaves out thermal and zero-point expansion.", "In our tests on crystals of molecules, so narrow a gap in r²SCAN+rVV10 was typically 25 to 40% narrower than HSE06's, which may itself be too narrow."]}, "run_times": {"this_property": ["Our DFT code, r²SCAN+rVV10 single point with density of states (48 atoms, 36 k-points, 324-point k-mesh for the density of states): 1.9 min on 16 vCPUs (Intel Xeon)."]}}